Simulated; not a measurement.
{"formula": "SrCuF4", "space_group": "Cmc2_1", "property": "magnetic ground state among collinear orders", "method": {"name": "r²SCAN+U (U = 3 eV on Cu)", "program": "dft", "known_error": "It can choose the wrong order, or give one to a crystal that really has none, and on three antiferromagnets of divalent Cu in our tests, r²SCAN with a U made the strongest coupling 1.3 to 1.9 times the measured one. Its competing phases and elements may have used any of our builds. Put on one zero, their energies agreed within 0.13 meV per atom in nine of ten, but about one magnetic run in fifty ended in another state."}, "notes": ["The moments are spins alone, and a site's is that within a sphere whose radius is about 0.4 of its atom's shortest bond.", "A label such as F2 counts that element's sites, in the structure's order.", "In our tests on five chlorides and bromides, the gap in r²SCAN with a U was up to 1.5 eV too narrow. We have tested no fluoride, whose gap may be several eV too narrow."], "caution": "Some of these results are doubtful; see the notes after them.", "values": {"magnetic_order": "antiferromagnetic", "kind_of_order_is_decided_in_this_method": true, "net_moment_μB_per_formula_unit": 0.0, "site_moments_μB": {"Cu": [0.8, -0.8], "F2": [0.05, -0.05], "F4": [0.05, -0.05]}, "list_of_orders": [{"order": "the ground state's order (spins opposed in none of the Cu–Cu pairs at 3.76 Å, all at 3.99 Å, half at 5.84 Å and half at 7.36 Å)", "energy_meV_per_magnetic_atom": -10.6}, {"order": "spins opposed in half of the Cu–Cu pairs at 3.76 Å, all at 3.99 Å, half at 5.84 Å and half at 7.36 Å", "energy_meV_per_magnetic_atom": -10.4}, {"order": "spins opposed in all of the Cu–Cu pairs at 3.76 Å, all at 3.99 Å, half at 5.84 Å and half at 7.36 Å", "energy_meV_per_magnetic_atom": -10.2}, {"order": "spins opposed in none of the Cu–Cu pairs at 3.76 Å, none at 3.99 Å, all at 5.84 Å and all at 7.36 Å", "energy_meV_per_magnetic_atom": 0.0}, {"order": "parallel spins", "energy_meV_per_magnetic_atom": 0}]}, "structure": {"cell": {"a": 3.951, "b": 14.292, "c": 5.778}, "sites": [["Sr", "4a", 0, 0.1589, 0], ["Cu", "4a", 0, 0.4159, 0.0569], ["F", "4a", 0, 0.0807, 0.5897], ["F", "4a", 0, 0.3037, 0.2369], ["F", "4a", 0, 0.3263, 0.7628], ["F", "4a", 0, 0.4642, 0.4306]], "relaxed_in": "r²SCAN+U (U = 3 eV on Cu)", "starting_structure": "a calculated one from the Open Quantum Materials Database"}, "ground_state": {"method": "r²SCAN+U", "program": "dft", "energy_above_hull_meV_per_atom": 35}, "notes_on_the_results": {"notes": ["By their coarse meshes of k-points, the list's energies can be several meV off.", "The crystal's relaxation moved far from the starting structure.", "The crystal lies 35 meV per atom above another structure of this formula, a measured one (COD 1534089) in space group I4/mcm.", "Spins are parallel out to 3.76 Å, and opposed in all of the Cu–Cu pairs at 3.95 Å and in all at 5.45 Å. The pairs that F bridges at over 140° are Cu–F–Cu at 3.95 Å (169°), all opposed.", "This is the lowest state found from ten collinear starts. The list's distances and energies, per Cu, are from rougher runs with fewer k-points, on the structure relaxed from parallel spins. With the two compared states relaxed and with the full k-points, this state lies 13.0 meV per Cu below parallel spins. The list leaves out further states, from +0.1 up.", "The electrons with a U may settle in several states, and this is the lowest that a search found in this cell."]}}